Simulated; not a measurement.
{"formula": "YAlTeO6", "space_group": "P-31c", "property": "doping limits", "method": {"name": "r²SCAN supercells of the charged native defects, at one k-point, corrected for their size, and set against HSE06's band edges", "program": "VASP 6.6.1, with our DFT code for the band edges and the permittivity, and pydefect 0.10.1 for the correction", "known_error": "Where two crystals' limits differed by 0.75 eV or more, the one with the lower value had reached the higher measured carrier density in 26 of 26 p-type pairs, mostly against three oxides, and 36 of 47 n-type ones, and in wide gaps the limits can be too hopeful by 0.7 eV or more."}, "notes": ["The limits are from vacancies of Y, Al, Te and O; the vacancy of a whole TeO₆ ion; interstitial Y, Al, Te and O; the antisites O on Y, O on Al, O on Te, Y on O, Al on O, Te on O, Te on Y, Te on Al, Y on Te and Al on Te. Net charges are in brackets, with any spin. With its electrons paired, each is taken at its usual charges, or, if it has none, at growing charges of both signs, up to one that is too great for it, and beyond 4 only as far as its ions' full charges lead. Unpaired electrons are tried where one of those states has a level for them. A listed state needn't be the defect's stable one anywhere in the gap, and at a high charge may include carriers that the host traps beside it. No molecular ion was calculated as an interstitial. The supercell has 72 atoms, and its images lie 9.8 Å apart. There, at one mean-value k-point, away from Γ, VASP relaxed 148 defect structures with PBEsol, and then, with r²SCAN, each defect's best at each charge that it held. A relaxation stops, often at its first step in the second functional, once it is predicted to gain under 4 meV more in the first or 8 meV in the second, and that gain is counted. One that runs out of steps may have up to 50 meV left. The size correction (after Kumagai and Oba) uses a static permittivity of 11.0 to 12.0 by axis.", "A limit is the Fermi level at which the first of these native defects costs nothing, and says nothing of whether a dopant dissolves or is shallow.", "The remaining notes are on the crystal's structure and ground state.", "The gap in r²SCAN is typically 20 to 30% too narrow, by our tests."], "caution": "Some of these results are doubtful; see the notes after them.", "structure": {"cell": {"a": 5.017, "c": 9.79}, "sites": [["Y", "2b", 0, 0, 0], ["Al", "2c", "1/3", "2/3", 0.25], ["Te", "2d", "2/3", "1/3", 0.25], ["O", "12i", 0.002, 0.3666, 0.1421]], "relaxed_in": "r²SCAN", "starting_structure": "a calculated one from the Alexandria database"}, "values": {"host_band_gap_eV": 5.64, "p_type_limit_above_valence_band_eV": 1.57, "n_type_limit_below_conduction_band_eV": 1.27, "growth_for_these_limits": "the best for each doping", "are_only_lower_bounds": true}, "ground_state": {"method": "r²SCAN", "program": "our DFT code", "energy_above_hull_meV_per_atom": 0, "magnetic_order": "none"}, "notes_on_the_results": {"notes": ["Aligned by the mean electrostatic potential, HSE06's valence-band top lies 0.85 eV below r²SCAN's, and its conduction-band bottom 0.34 eV above r²SCAN's, whose gap is 4.44 eV with the supercell's settings. These values leave out spin–orbit coupling, which hardly changes the ground state's gap. The chemical potentials are bounded by the crystal's competing phases, calculated in our DFT code with r²SCAN at 0 K, and by O₂ at 1000 K and 1 bar, with free energies from CODATA and the NIST-JANAF tables. Any lower form of its own formula is ignored.", "p-type limit: 1.57 eV, counted from the valence-band top into the gap. With the Fermi level there, interstitial Al (3+) and Te on Al (3+) cost nothing. This is in the growth that favours p-type doping most, with chemical potentials, counted from the elements at 0 K, of −8.37 eV for Y, −6.63 eV for Al, −1.76 eV for Te and −1.10 eV for O, in equilibrium with O₂ gas at 1000 K and 1 bar and solid Y₂TeO₆ from the Materials Project.", "In that growth, with the Fermi level at the valence-band top, the formation energies, in the order in which the donors would pin it, are −4.71 eV for interstitial Al (3+), −4.71 eV for Te on Al (3+), −3.19 eV for Te on Y (3+), −2.05 eV for the O vacancy (2+), −2.77 eV for interstitial Y (3+), −4.48 eV for Al on O (5+), −1.79 eV for Te on Al (2+, spin 1/2), −4.89 eV for interstitial Te (6+), −1.55 eV for Te on Y (2+, spin 1/2), −3.09 eV for Al on O (4+, spin 1/2), −3.64 eV for interstitial Te (5+, spin 1/2), −4.35 eV for Te on O (6+), −2.68 eV for interstitial Te (4+), −3.15 eV for Te on O (5+, spin 1/2), −3.37 eV for the TeO₆ vacancy (6+), −2.49 eV for Y on O (5+), −1.47 eV for Al on O (3+), −0.86 eV for interstitial Al (2+, spin 1/2), −1.64 eV for Te on O (4+), −1.41 eV for Y on O (4+, spin 1/2), −0.25 eV for Te on Y (+), −0.36 eV for the TeO₆ vacancy (5+, spin 1/2), −0.08 eV for Y on O (3+), 0.25 eV for interstitial Te (3+, spin 1/2), 0.15 eV for the O vacancy (+, spin 1/2), 0.53 eV for interstitial Y (2+, spin 1/2), 0.88 eV for Te on O (3+, spin 1/2), 0.85 eV for Te on Al (+), 1.97 eV for Al on O (2+, spin 1/2), 2.75 eV for Te on O (2+), 6.45 eV for O on Y (4+, spin 1/2), 3.41 eV for Y on O (2+, spin 1/2), 6.89 eV for O on Te (4+, spin 1), 6.79 eV for O on Y (3+, spin 2), 6.97 eV for O on Te (3+, spin 1/2), 6.17 eV for O on Al (2+, spin 1/2), 7.36 eV for O on Y (2+, spin 1/2), 7.73 eV for O on Te (2+, spin 1), 5.02 eV for Al on O (+), 5.61 eV for Te on O (+, spin 1/2), 6.07 eV for Y on O (+), 6.82 eV for O on Al (+, spin 1), 8.66 eV for O on Y (+) and 9.68 eV for O on Te (+, spin 1/2). Interstitial Al (3+) has 6 O at 1.91 to 1.98 Å.", "n-type limit: 1.27 eV, counted from the conduction-band bottom into the gap. With the Fermi level there, the Al vacancy (3−) and Al on Te (3−) cost nothing. This is in the growth that favours n-type doping most, with chemical potentials, counted from the elements at 0 K, of −8.48 eV for Y, −6.53 eV for Al, −0.76 eV for Te and −1.27 eV for O, in equilibrium with solid Al₂TeO₆ (structure by analogy) and solid Y₂Te₄O₁₁ from the Materials Project. The limit depends on how stable solid Al₂TeO₆ really is, for which only a predicted structure was used.", "In that growth, with the Fermi level at the conduction-band bottom, the formation energies, in the order in which the acceptors would pin it, are −3.81 eV for the Al vacancy (3−), −3.81 eV for Al on Te (3−), −2.87 eV for the Y vacancy (3−), −3.45 eV for O on Al (5−), −1.80 eV for Y on Te (3−), −1.68 eV for O on Al (4−, spin 1/2), −1.04 eV for O on Al (3−), −0.64 eV for Al on Te (2−, spin 1/2), −0.46 eV for the Al vacancy (2−, spin 1/2), −0.42 eV for interstitial O (2−), −1.22 eV for the Te vacancy (6−), −0.54 eV for interstitial O (3−, spin 1/2), 0.14 eV for the Te vacancy (5−, spin 1/2), 1.17 eV for O on Y (4−, spin 1/2), 0.81 eV for the Y vacancy (2−, spin 1/2), 1.77 eV for O on Y (3−), 1.41 eV for Y on Te (2−, spin 1/2), 1.54 eV for O on Al (2−, spin 1/2), 3.39 eV for O on Te (4−), 4.70 eV for Te on O (4−), 2.46 eV for O on Y (2−, spin 1/2), 4.70 eV for O on Te (3−, spin 1/2), 5.26 eV for Te on O (3−, spin 1/2), 1.85 eV for interstitial O (−, spin 1/2), 5.46 eV for Te on O (2−), 7.03 eV for O on Te (2−, spin 1), 8.56 eV for Y on O (2−, spin 1/2), 4.93 eV for O on Al (−), 5.38 eV for O on Y (−, spin 1), 6.74 eV for Al on O (−), 6.83 eV for Te on O (−, spin 1/2), 9.13 eV for Y on O (−) and 10.29 eV for O on Te (−, spin 1/2). For Y on O (3−) and Al on O (3−) there is only a rough estimate from PBEsol, by which each would pin the Fermi level later. Around the Al vacancy (3−), its 6 nearest O (at first 1.91 Å away) move about 0.2 Å outwards.", "HSE06 often falls short in a gap this wide. DD-RSH-CAM, a hybrid whose exact exchange follows the crystal's screening in r²SCAN, puts the band edges 7.5 eV apart, by our DFT code and without spin–orbit coupling. In oxides that is often 0.5 eV or more too wide. With its edges in place of HSE06's, the same defects would give a p-type limit of 2.85 eV and an n-type limit of 1.87 eV. In our tests on four oxides and nitrides, published n-type limits lay within about 0.2 eV of DD-RSH-CAM's, and three p-type ones between the two hybrids'.", "O on Al (3+), Te on O (8+) and Te on O (7+) are left out, since each doesn't hold that charge here, and takes electrons from the valence band or from distant atoms. O on Y (5−), O on Te (8−), O on Te (7−) and Te on O (5−) are left out, since each doesn't hold that charge here, and gives electrons to the conduction band or to distant atoms. O on Te (6−) is left out, since it gave no energy, so a limit may in truth lie deeper in the gap. Whether a defect holds a charge was tested only in PBEsol or r²SCAN, so a state that is left out might be held with the Fermi level between r²SCAN's band edge and HSE06's. One of the runs for each of O on Y (5−), O on Al (3−), O on Al (5−), O on Te (4−), O on Te (8−) and Al on O (3−) gave no usable energy, so a cheaper form may have been missed."]}, "run_times": {"this_property": ["Our DFT code, r²SCAN single point (18 atoms, 48 k-points): 6 s on 4 vCPUs (Intel Xeon 6975P-C).", "Our DFT code, HSE06 single point with band energies (18 atoms, 32 k-points, bands at 1 k-point): 27 s on 16 vCPUs (AMD EPYC).", "Our DFT code, r²SCAN single point with band energies (18 atoms, 108 k-points, bands at 4 k-points): 12 s on 4 vCPUs (Intel Xeon 6975P-C).", "Our DFT code, r²SCAN DFPT Γ-point phonons, permittivity and Born charges with their ground state (18 atoms, 48 k-points, further k-points of its own for the field's response): 51 s on 4 vCPUs (AMD EPYC 9R45).", "pydefect, finite-size charge corrections, 230 runs: 2 to 4 s each on 4 vCPUs (Intel Xeon), summing to 8.1 min.", "Our DFT code, r²SCAN DFPT permittivity and Born charges with their ground state (18 atoms, 48 k-points, further k-points of its own for the field's response): 13 s on 16 vCPUs (AMD EPYC).", "Our DFT code, RPA@r²SCAN dielectric matrix at one q-point with its ground state (18 atoms, 4 k-points, 890 empty bands, 150 eV screening cutoff): 14 s on 16 vCPUs (AMD EPYC).", "Our DFT code, DD-RSH-CAM single point (18 atoms, 32 k-points): 25 s on 16 vCPUs (Intel Xeon 6975P-C).", "Our DFT code, DD-RSH-CAM's screened stand-in single point with band energies (18 atoms, 32 k-points, bands at 1 k-point): 27 s on 16 vCPUs (AMD EPYC).", "Its runs, timed or not, include those on the perfect crystal, and any on an element, but not those behind its hull of competing phases."]}}